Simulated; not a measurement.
{"formula": "VP2S6", "space_group": "P1", "property": "infrared spectrum", "method": {"name": "r²SCAN+rVV10, from the harmonic vibrations at Γ and the Born charges, with those charges from Berry phases, and with the electronic permittivity in HSE06", "program": "dft", "known_error": "In our tests of r²SCAN on 200 measured infrared and Raman lines of 41 crystals, half of the frequencies were within 1.6% and nine in ten within 7%, soft ones worst, but no intensity was compared with a measurement; none of those tests was on a magnet."}, "notes": ["In our tests HSE06's electronic permittivity was 5% below the measured one in MnO, and 7 to 25% below PBEsol+U's in four oxides.", "By symmetry, the optical modes are 24A, seen in both Raman and infrared spectra.", "Only a few kinds of bond are examined in naming a mode's motion, so it may also stretch others.", "The lines are at their harmonic, transverse frequencies. Stability away from Γ wasn't calculated. Intensities are areas, averaged over directions and for a mole of the formula as it's written. A relative one has the largest as 100. Only the main shares of the kinetic energy are given.", "The remaining notes are on the crystal's structure and ground state.", "Without a U, the gap in r²SCAN+rVV10 of a compound with moments on an open d shell can be several times too narrow.", "r²SCAN+rVV10 can choose the wrong magnetic order, or give one to a crystal that really has none."], "caution": "Some of these results are doubtful; see the notes after them.", "structure": {"cell": {"a": 5.891, "b": 5.93, "c": 7.114, "alpha": 66.01, "beta": 66.42, "gamma": 60.23}, "sites": [["V", "1a", 0, 0, 0], ["P", "1a", 0.6257, 0.5886, 0.1708], ["P", "1a", 0.7286, 0.7024, 0.8281], ["S", "1a", 0.0743, 0.3784, 0.7511], ["S", "1a", 0.2483, 0.8756, 0.2486], ["S", "1a", 0.4088, 0.7568, 0.7513], ["S", "1a", 0.6279, 0.2146, 0.2486], ["S", "1a", 0.7944, 0.0403, 0.7505], ["S", "1a", 0.9165, 0.5908, 0.2485]], "relaxed_in": "r²SCAN+rVV10", "starting_structure": "a calculated one from the Alexandria database"}, "values": {"infrared_active_lines": 24, "strongest_line_cm-1": 583, "its_intensity_km_per_mol": 1161, "total_intensity_km_per_mol": 5824, "highest_polar_longitudinal_frequency_cm-1": 620, "lines": [{"frequency_cm-1": 113, "symmetry": "A", "relative_intensity": 0, "raman_active": true, "kinetic_energy": "S 93%"}, {"frequency_cm-1": 120, "symmetry": "A", "relative_intensity": 0, "raman_active": true, "kinetic_energy": "S 94%"}, {"frequency_cm-1": 129, "symmetry": "A", "relative_intensity": 54, "raman_active": true, "kinetic_energy": "S 65%, V 28%"}, {"frequency_cm-1": 141, "symmetry": "A", "relative_intensity": 9, "raman_active": true, "kinetic_energy": "S 82%, V 17%"}, {"frequency_cm-1": 147, "symmetry": "A", "relative_intensity": 8, "raman_active": true, "kinetic_energy": "S 96%"}, {"frequency_cm-1": 169, "symmetry": "A", "relative_intensity": 9, "raman_active": true, "kinetic_energy": "S 94%"}, {"frequency_cm-1": 188, "symmetry": "A", "relative_intensity": 3, "raman_active": true, "kinetic_energy": "P 39%, S 32%, V 29%"}, {"frequency_cm-1": 200, "symmetry": "A", "relative_intensity": 16, "raman_active": true, "kinetic_energy": "S 81%"}, {"frequency_cm-1": 204, "symmetry": "A", "relative_intensity": 6, "raman_active": true, "kinetic_energy": "S 69%, P 23%"}, {"frequency_cm-1": 222, "symmetry": "A", "relative_intensity": 7, "raman_active": true, "kinetic_energy": "S 55%, V 27%, P 18%"}, {"frequency_cm-1": 233, "symmetry": "A", "relative_intensity": 3, "raman_active": true, "kinetic_energy": "S 45%, V 33%, P 21%"}, {"frequency_cm-1": 262, "symmetry": "A", "relative_intensity": 21, "raman_active": true, "kinetic_energy": "S 82%"}, {"frequency_cm-1": 266, "symmetry": "A", "relative_intensity": 9, "raman_active": true, "kinetic_energy": "S 87%"}, {"frequency_cm-1": 273, "symmetry": "A", "relative_intensity": 8, "raman_active": true, "kinetic_energy": "S 87%"}, {"frequency_cm-1": 281, "symmetry": "A", "relative_intensity": 60, "raman_active": true, "kinetic_energy": "S 77%, V 17%"}, {"frequency_cm-1": 293, "symmetry": "A", "relative_intensity": 35, "raman_active": true, "kinetic_energy": "S 76%, V 21%"}, {"frequency_cm-1": 357, "symmetry": "A", "relative_intensity": 19, "raman_active": true, "kinetic_energy": "S 64%, V 32%"}, {"frequency_cm-1": 387, "symmetry": "A", "relative_intensity": 0, "raman_active": true, "kinetic_energy": "S 90%"}, {"frequency_cm-1": 434, "symmetry": "A", "relative_intensity": 4, "raman_active": true, "kinetic_energy": "S 69%, P 26%", "motion": "stretches P–S"}, {"frequency_cm-1": 529, "symmetry": "A", "relative_intensity": 23, "raman_active": true, "kinetic_energy": "P 59%, S 39%", "motion": "stretches P–S"}, {"frequency_cm-1": 538, "symmetry": "A", "relative_intensity": 94, "raman_active": true, "kinetic_energy": "P 59%, S 41%", "motion": "stretches P–S"}, {"frequency_cm-1": 555, "symmetry": "A", "relative_intensity": 8, "raman_active": true, "kinetic_energy": "P 73%, S 26%", "motion": "stretches P–S"}, {"frequency_cm-1": 583, "symmetry": "A", "relative_intensity": 100, "raman_active": true, "kinetic_energy": "P 59%, S 40%", "motion": "stretches P–S"}, {"frequency_cm-1": 587, "symmetry": "A", "relative_intensity": 5, "raman_active": true, "kinetic_energy": "P 75%, S 25%", "motion": "stretches P–S"}]}, "ground_state": {"method": "r²SCAN+rVV10", "program": "dft", "energy_above_hull_meV_per_atom": 35, "magnetic_order": "ferromagnetic", "kind_of_order_is_decided_in_this_method": false}, "notes_on_the_results": {"notes": ["The second strongest line, at 538 cm⁻¹, is 94% as strong as the strongest, so a small error could make them change places.", "The Born charges, as means over directions and each element's atoms, are 3.94 for V, 2.87 for P and −1.61 for S. A line's dipole needn't follow from the mean Born charges, since their principal values run from 2.75 to 5.86 for V, from 0.30 to 4.80 for P and from −3.93 to −0.33 for S.", "The remaining notes are on the crystal's structure and ground state.", "The crystal's relaxation began in space group R3 with 9 atoms in the primitive cell, and didn't keep that symmetry."]}, "run_times": {"this_property": ["r²SCAN+rVV10 finite-difference Γ-point phonons with their ground state (9 atoms, 240 k-points, spin-polarised): 9.6 min on 16 vCPUs (AMD EPYC).", "r²SCAN+rVV10 single point with Berry-phase polarisation, 55 runs (9 atoms, 294 k-points, spin-polarised): 14 to 32 s each on 16 vCPUs (AMD EPYC), summing to 22 min.", "HSE06 single point (9 atoms, 48 k-points, spin-polarised): 32 s on 16 vCPUs (AMD EPYC).", "HSE06 DFPT permittivity and Born charges with their ground state (9 atoms, 48 k-points, further k-points of its own for the field's response, spin-polarised): 11 min on 32 vCPUs (AMD EPYC).", "Together these used 15 vCPU-hours."]}}